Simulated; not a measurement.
{"formula": "RbKI2", "space_group": "R-3m", "property": "orbital make-up of the electronic states", "method": {"name": "r²SCAN+rVV10, with Löwdin's projections of the states", "program": "our DFT code", "known_error": "In our tests on 61 crystals, our DFT code and VASP agreed within 0.05 eV on a centre and 1 point on a share nine times in ten, but another choice of orbitals often changes a share by 10 to 60% of itself, and typically moves a centre by 0.1 eV, or by 0.3 for an early metal's d and 0.7 for a metal's p."}, "notes": ["Our DFT code projects the states on free atoms' orbitals, made orthogonal by Löwdin's method, and our own script averages over energy, so counts and shares are approximate.", "A shell's centre is the mean energy of the middle 80% of its filled states, over all its element's atoms, and its marks are the means around their 10% and 90% points. Its count includes its share of the bonds, so a formally empty shell has one too.", "Energies are from the valence-band top, and states are counted down to −17 eV. A shell may have gaps between its marks, so its centre is a mean and needn't be a level. Weight in a distant band can pull a mark far out, and the centre too.", "The shares of the highest filled and the lowest empty state are means over any states that are degenerate with them. Those within 0.3 eV can differ, since a flatter band nearby can outweigh that state.", "These states are calculated without spin–orbit coupling, which would split I 5p and Rb 4p.", "The remaining notes are on the crystal's structure and ground state.", "The gap of a halide in r²SCAN+rVV10 is typically 25 to 35% too narrow, by our tests.", "With spin–orbit coupling a gap in r²SCAN+rVV10 is usually too narrow, so it needn't be nearer the real one than the gap without."], "caution": "Some of these results are doubtful; see the notes after them.", "values": {"filled_shells": {"Rb 4p": {"electrons_per_atom": 6.0, "centre_eV": -9.4, "lower_mark_eV": -9.6, "upper_mark_eV": -9.3}, "K 3p": {"electrons_per_atom": 6.0, "centre_eV": -12.24, "lower_mark_eV": -12.3, "upper_mark_eV": -12.2}, "I 5p": {"electrons_per_atom": 5.7, "centre_eV": -0.52, "lower_mark_eV": -1.0, "upper_mark_eV": -0.2}}, "shares_within_0.3_eV_of_the_valence_band_top_percent": {"I 5p": 99, "the rest": 1}, "shares_within_0.3_eV_of_the_conduction_band_bottom_percent": {"I 5p": 2, "the rest": 98}, "shares_of_the_highest_filled_state_percent": {"I 5p": 99, "the rest": 1}, "shares_of_the_lowest_empty_state_percent": {"the rest": 100}}, "structure": {"cell": {"a": 5.052, "c": 24.837}, "sites": [["Rb", "3a", 0, 0, 0], ["K", "3b", 0, 0, 0.5], ["I", "6c", 0, 0, 0.246]], "relaxed_in": "r²SCAN+rVV10", "starting_structure": "a calculated one from the Alexandria database"}, "ground_state": {"method": "r²SCAN+rVV10", "program": "our DFT code", "energy_above_hull_meV_per_atom": 1, "magnetic_order": "none"}, "notes_on_the_results": {"notes": ["The highest energy at which Rb 4p holds most of the states is −9.23 eV, and the next band begins 7.95 eV above that. The highest energy at which K 3p holds most of the states is −12.18 eV, and the next band begins 1.30 eV above that.", "The rest of the states lies in shells that aren't named, such as most elements' outer s, or in no orbital, as between the atoms. At the conduction-band bottom it is so large that the named shells are a poor description. Most metals' empty p shells aren't projected on, so their neighbours' counts and shares take in part of that weight."]}, "run_times": {"this_property": ["Our DFT code, r²SCAN+rVV10 single point with density of states (4 atoms, 6×6×6 k-mesh, 13×13×13 k-mesh for the density of states): 18 s on 16 vCPUs (Intel Xeon)."]}}